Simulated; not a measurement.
{"formula": "ScRhBi2", "space_group": "P4/nmm", "property": "relaxed structure and formation energy", "method": {"name": "r²SCAN", "program": "dft", "known_error": "On compounds other than oxides and halides in our tests, it missed measured formation enthalpies by 0.06 eV per atom and volumes by 1.6% on average. Its competing phases and elements may have used any of our builds. Put on one zero, their energies agreed within 0.13 meV per atom in nine of ten, but about one magnetic run in fifty ended in another state."}, "notes": ["A learned potential took the relaxation's first steps, and DFT finished it. No distortion of lower symmetry was looked for, except any that an order of spins or orbitals brings, so the crystal may be unstable against one.", "The hull is built from a list of measured and predicted phases of these elements, in the same method. Most of those were relaxed by a learned potential and then loosely by DFT, which in a few left the potential's cell as it was.", "In our tests the cohesive energies of 22 transition metals missed by 0.4 eV per atom on average, and a compound carries its elements' errors in proportion.", "Without spin–orbit coupling, which lowers free atoms of Tl, Pb, Bi and Po, the cohesive energy is too high.", "The states at the Fermi level are averaged over about 0.1 eV.", "A label such as Bi1 counts that element's sites, in the structure's order.", "The formation energy is relative to hcp Sc (ferromagnetic in r²SCAN, unlike the real metal; the moments lower that metal by about 40 meV per Sc atom), fcc Rh and rhombohedral Bi.", "Our list of phases has no other structure of this formula, so none was compared."], "caution": "Some of these results are doubtful; see the notes after them.", "structure": {"origin_choice": 2, "cell": {"a": 4.492, "c": 9.144}, "sites": [["Sc", "2c", 0.25, 0.25, 0.2098], ["Rh", "2a", 0.75, 0.25, 0], ["Bi", "2b", 0.75, 0.25, 0.5], ["Bi", "2c", 0.25, 0.25, 0.823]], "relaxed_in": "r²SCAN", "before_relaxation": {"source": "a calculated one from the Alexandria database", "space_group": "P4/nmm", "origin_choice": 2, "cell": {"a": 4.57, "c": 8.975}, "sites": [["Sc", "2c", 0.25, 0.25, 0.2079], ["Rh", "2a", 0.75, 0.25, 0], ["Bi", "2b", 0.75, 0.25, 0.5], ["Bi", "2c", 0.25, 0.25, 0.8182]]}}, "values": {"formation_energy_eV_per_atom": -0.46, "energy_above_hull_meV_per_atom": 136, "cohesive_energy_eV_per_atom": 3.97, "band_gap_eV": 0.0, "states_at_fermi_level_per_eV_per_atom": 0.52, "unenhanced_sommerfeld_coefficient_mJ_per_K2_per_mol_of_atoms": 1.22, "density_g_per_cm3": 10.19, "volume_Å3_per_atom": 23.06, "magnetic_order": "antiferromagnetic", "kind_of_order_is_decided_in_this_method": false, "net_moment_μB_per_formula_unit": 0.0, "formation_energy_with_spin_orbit_eV_per_atom": -0.418, "band_gap_with_spin_orbit_eV": 0.0, "states_at_fermi_level_with_spin_orbit_per_eV_per_atom": null, "dimensions_of_bonding": 3, "is_polar": false, "nearest_neighbours_Å": {"Rh–Bi": 2.77, "Sc–Rh": 2.95, "Bi–Bi": 3.18}, "neighbours": {"Sc": "4 Rh at 2.95 Å and 9 Bi (4 at 3.19, 4 at 3.48 and 1 at 3.54 Å)", "Rh": "4 Bi at 2.77 Å, 4 Sc at 2.95 Å and 4 Rh at 3.18 Å [distorted cuboctahedron]", "Bi1": "4 Bi at 3.18 Å and 4 Sc at 3.48 Å", "Bi2": "4 Rh at 2.77 Å and 4 Sc at 3.19 Å"}, "lowest_mixture_of_other_formulas": [{"formula": "ScRhBi", "space_group": "F-43m", "share_of_atoms": 0.5, "formation_energy_eV_per_atom": -0.792, "structure_is_from": "OQMD"}, {"formula": "RhBi3", "space_group": "Im-3", "share_of_atoms": 0.333, "formation_energy_eV_per_atom": -0.176, "structure_is_by_analogy": true}, {"formula": "ScBi", "space_group": "P6_3/mmc", "share_of_atoms": 0.167, "formation_energy_eV_per_atom": -0.85, "structure_is_from": "our own calculations"}], "energy_above_that_mixture_meV_per_atom": 136}, "notes_on_the_results": {"notes": ["The values with spin–orbit coupling rest on a further run, with no atom moved and the spins started along c. All the others leave it out. In our tests on four compounds of Pb, formation energies lay 0.12 eV per atom below measured enthalpies on average without the coupling, and 0.03 below with it. Its states at the Fermi level have no value with spin–orbit coupling, since the further runs, on their own k-points, don't agree well enough with the ground state.", "The magnetic order is undecided, since the lowest states are too close to rank with confidence. DFT often gives a metal weak moments that the real one lacks, so this one's may not be real."]}, "run_times": {"relaxation_and_ground_state": ["The learned potential PET-MAD, first guess at the structure, which DFT may not use (8 atoms): 11 s on 4 vCPUs (Intel Xeon).", "r²SCAN single point, 12 runs: from 8 s (8 atoms, 192 k-points, light settings) to 53 s (8 atoms, 486 k-points, spin-polarised) on 4 vCPUs (Intel Xeon), summing to 5.1 min.", "r²SCAN single point, 8 runs (spin-polarised): from 10 s (16 atoms, 96 k-points, light settings) to 22 s (16 atoms, 128 k-points, light settings) on 16 vCPUs (AMD EPYC), summing to 2.1 min.", "r²SCAN relaxation, 3 runs: from 7 s (8 atoms, 486 k-points, 6 steps) to 40 s (16 atoms, 243 k-points, spin-polarised, 6 steps) on 16 vCPUs (AMD EPYC), summing to 72 s.", "r²SCAN single point with band energies (16 atoms, 243 k-points, bands at 110 k-points, spin-polarised): 41 s on 16 vCPUs (AMD EPYC).", "r²SCAN single point with density of states (16 atoms, 64 k-points, 512-point k-mesh for the density of states, spin-polarised): 18 s on 16 vCPUs (AMD EPYC).", "r²SCAN+SOC single point with density of states (16 atoms, 64 k-points, 512-point k-mesh for the density of states): 71 s on 16 vCPUs (AMD EPYC).", "Together these used 1.8 vCPU-hours."]}}